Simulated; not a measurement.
{"material": "Sr₀.₅Pb₀.₅Zr₀.₅Sn₀.₅O₃/La₀.₅Bi₀.₅Sc₀.₅In₀.₅O₃ on KTaO₃(001)", "family": "junctions of perovskite oxides", "design": {"substrate": "KTaO3", "face": "001", "first": "Sr0.5Pb0.5Zr0.5Sn0.5O3", "second": "La0.5Bi0.5Sc0.5In0.5O3"}, "junction": "Sr₀.₅Pb₀.₅Zr₀.₅Sn₀.₅O₃/La₀.₅Bi₀.₅Sc₀.₅In₀.₅O₃ on KTaO₃(001)", "structure": "perovskite", "substrate": "KTaO₃", "face": "(001)", "method": {"program": "dft", "version": "0.2.0 for most permittivities and relaxations of superlattices", "settings": "PAW at 520 eV. Each layer is relaxed in r²SCAN as a strained bulk crystal. Its band edges are those of a dielectric-dependent hybrid, which is PBE0 with its share of exact exchange set once to the inverse of the layer's electronic permittivity in r²SCAN. r²SCAN adds the shifts from a finer k-mesh and from spin–orbit coupling. The potentials at the atoms of an r²SCAN superlattice line up the two layers, whose middles are held while the interfaces relax, and the barriers are the mean of its two interfaces'."}, "check_against_measurements": {"summary": "The barrier for holes was compared with five measured junctions (Schafranek et al., 2011; Treske et al., 2015; Baniecki et al., 2017; Kim et al., 2019; Hoffmann et al., 2026), which are too few for a verdict. Two of the five are photoemission values that their authors think 0.3 and 0.4 eV too small, and two more junctions were left out since laboratories disagree. Its mean error was 0.58 eV in a value, more than the measured values' mean size of 0.34 eV, and 0.43 eV in a change between two junctions, which beats predicting no change (0.73 eV) only through one of the five. Two barriers calculated as 1.1 eV were measured as 0.16 and 0.30 eV, and one calculated as −0.54 eV as 0.15 eV. HSE06, which hadn't been chosen beforehand, did better on the same five, with 0.37 eV in a value and 0.16 eV in a change. The barrier for electrons did worse than predicting no change, with a mean error of 1.2 eV on six junctions, whose values were derived from valence offsets and gaps, or from tunnelling fits that their authors call underestimates (Kim et al., 2017 and 2019; Cho et al., 2021). Alloys and the gaps are unchecked.", "properties": {"barrier for holes": {"bar": "missed, with too few cases, an error in a change of 0.43 eV, against a bar of 0.35 and 0.73 for predicting no change, and an error in a value of 0.58 eV, against a bar of 0.17", "least_change_taken_as_resolved": "0.75 eV"}}, "failed": {"barrier for electrons": "an error in a change of 0.83 eV, against a bar of 0.13 and 0.27 for predicting no change"}}, "warnings": "An alloy is one small ordered cell, the interfaces are undoped, and the atoms don't vibrate. Whether a layer could be grown, or would relax its strain, separate or take another structure, is untested. Each bulk layer keeps a centre of inversion, so a ferroelectric is calculated unpolarised. The superlattice's free planes can polarise. In five junctions with a titanate, barring their moves in the plane changed the r²SCAN line-up by up to 0.05 eV. Relaxed in the DFT code's r²SCAN, eleven alloys' lattice constants lay from 0.1% below to 0.8% above the interpolated ones, so an alloy's strains can be out by that much. Two B cations in equal amounts are in rock-salt order, whose gap may be far from a random alloy's. The layers share an AO plane at one interface and a BO₂ plane at the other, and the barriers are the mean of the two. Those planes leave no charge even where the cations' valences differ, so any electron gas is left out.", "definitions": "The barrier for electrons is the second layer's conduction edge less the first's, and that for holes is the first's valence edge less the second's. Of the four methods, the last is the result, and the only one that the check against measurements speaks of. The substrate only sets the lattice in the plane. Strain is positive under tension, against a lattice that in an alloy is interpolated linearly between calculated ones.", "barriers_from_the_first_layer_into_the_second_eV": {"r²SCAN": {"electrons": 0.247, "holes": -0.206}, "HSE06": {"electrons": 0.27, "holes": -0.183}, "dielectric-dependent hybrid": {"electrons": 0.243, "holes": -0.238}, "that hybrid with spin–orbit coupling": {"electrons": 0.149, "holes": -0.231}}, "calculated_alignment": "staggered (type II)", "layers": [{"material": "Sr₀.₅Pb₀.₅Zr₀.₅Sn₀.₅O₃", "is_an_ordered_model_of_an_alloy": true, "strains_along_the_cell_vectors_in_the_plane_percent": [-2.45, -2.45], "principal_strains_in_the_plane_percent": [-2.45, -2.45], "strain_along_the_growth_percent": 2.6, "mean_bonds_A": {"Zr–O": 2.079, "Sn–O": 2.05}, "mean_B_O_B_angles_degrees": {"in the plane": 155.4, "across the plane": 168.4}, "electronic_permittivity_r2scan": 4.81, "share_of_exact_exchange": 0.208, "orbitals_of_the_edges_r2scan": {"valence": {"O 2p": 0.737, "Pb 6s": 0.248}, "conduction": {"O 2s": 0.156, "O 2p": 0.087, "Zr 5s": 0.014, "Zr 4d": 0.193, "Sn 5s": 0.113, "Pb 6p": 0.432}}, "gap_eV": {"r²SCAN": 3.665, "HSE06": 4.338, "dielectric-dependent hybrid": 4.721, "that hybrid with spin–orbit coupling": 4.127}, "structure_before_relaxing_A": {"symbols": ["O", "O", "O", "O", "O", "O", "O", "O", "O", "O", "O", "O", "Zr", "Sn", "Sn", "Zr", "Sr", "Pb", "Sr", "Pb"], "cell": [[5.643, 0.0, 0.0], [0.0, 5.643, 0.0], [0.0, 0.0, 8.303905]], "positions": [[1.269675, 1.551825, -0.207603], [4.091175, 1.269675, 0.207603], [1.551825, 4.373325, -0.207603], [4.373325, 4.091175, 0.207603], [0.282142, 0.0, 2.075976], [2.539358, 2.8215, 2.075976], [1.551825, 1.269675, 4.359556], [4.373325, 1.551825, 3.944349], [1.269675, 4.091175, 4.359556], [4.091175, 4.373325, 3.944349], [-0.282142, 0.0, 6.227929], [3.103642, 2.8215, 6.227929], [0.0, 0.0, 0.0], [2.8215, 2.8215, 0.0], [0.0, 0.0, 4.151953], [2.8215, 2.8215, 4.151953], [2.8215, 0.0, 2.075976], [0.0, 2.8215, 2.075976], [2.8215, 0.0, 6.227929], [0.0, 2.8215, 6.227929]]}, "structure_after_relaxing_A": {"symbols": ["O", "O", "O", "O", "O", "O", "O", "O", "O", "O", "O", "O", "Zr", "Sn", "Sn", "Zr", "Sr", "Pb", "Sr", "Pb"], "cell": [[5.643, 0.0, 0.0], [0.0, 5.643, 0.0], [-0.029181, -0.042968, 8.394085]], "positions": [[1.100893, 1.673619, 8.384907], [3.907265, 1.107923, 0.151864], [1.706554, 4.492109, 8.24222], [4.512926, 3.926413, 0.009178], [0.125213, -0.177604, 2.108975], [2.644509, 2.938003, 2.0857], [1.694451, 1.067562, 4.202851], [4.498754, 1.647088, 4.017999], [1.115065, 3.952944, 4.376086], [3.919368, 4.53247, 4.191234], [5.488606, 0.134636, 6.285109], [2.96931, 2.662029, 6.308385], [-0.0, 0.0, 0.0], [2.8215, 2.8215, 0.0], [-0.01459, -0.021484, 4.197042], [2.80691, 2.800016, 4.197042], [2.808304, -0.021777, 2.117529], [0.06177, 2.883734, 2.083276], [2.805515, -0.021191, 6.276556], [-0.090951, 2.716298, 6.310809]]}}, {"material": "La₀.₅Bi₀.₅Sc₀.₅In₀.₅O₃", "is_an_ordered_model_of_an_alloy": true, "strains_along_the_cell_vectors_in_the_plane_percent": [-2.12, -2.12], "principal_strains_in_the_plane_percent": [-2.12, -2.12], "strain_along_the_growth_percent": 2.4, "mean_bonds_A": {"In–O": 2.16, "Sc–O": 2.098}, "mean_B_O_B_angles_degrees": {"in the plane": 143.2, "across the plane": 146.3}, "electronic_permittivity_r2scan": 5.16, "share_of_exact_exchange": 0.194, "orbitals_of_the_edges_r2scan": {"valence": {"O 2p": 0.799, "La 5p": 0.005, "La 5d": 0.015, "La 4f": 0.005, "Bi 6s": 0.151, "Bi 6p": 0.014}, "conduction": {"O 2s": 0.07, "O 2p": 0.148, "In 5p": 0.031, "Sc 3d": 0.087, "La 5d": 0.042, "La 4f": 0.012, "Bi 6p": 0.598}}, "gap_eV": {"r²SCAN": 3.706, "HSE06": 4.425, "dielectric-dependent hybrid": 4.725, "that hybrid with spin–orbit coupling": 4.046}, "structure_before_relaxing_A": {"symbols": ["O", "O", "O", "O", "O", "O", "O", "O", "O", "O", "O", "O", "In", "Sc", "Sc", "In", "La", "Bi", "La", "Bi"], "cell": [[5.643, 0.0, 0.0], [0.0, 5.643, 0.0], [0.0, 0.0, 8.258307]], "positions": [[1.269675, 1.551825, -0.206456], [4.091175, 1.269675, 0.206456], [1.551825, 4.373325, -0.206456], [4.373325, 4.091175, 0.206456], [0.282152, 0.0, 2.064577], [2.539348, 2.8215, 2.064577], [1.269675, 1.551825, 4.335609], [4.091175, 1.269675, 3.922697], [1.551825, 4.373325, 4.335609], [4.373325, 4.091175, 3.922697], [-0.282152, 0.0, 6.19373], [3.103652, 2.8215, 6.19373], [0.0, 0.0, 0.0], [2.8215, 2.8215, 0.0], [0.0, 0.0, 4.129153], [2.8215, 2.8215, 4.129153], [2.8215, 0.0, 2.064577], [0.0, 2.8215, 2.064577], [2.8215, 0.0, 6.19373], [0.0, 2.8215, 6.19373]]}, "structure_after_relaxing_A": {"symbols": ["O", "O", "O", "O", "O", "O", "O", "O", "O", "O", "O", "O", "In", "Sc", "Sc", "In", "La", "Bi", "La", "Bi"], "cell": [[5.643, 0.0, 0.0], [0.0, 5.643, 0.0], [0.000194, -0.015543, 8.348674]], "positions": [[1.120426, 1.725465, 7.803462], [3.851516, 1.091902, 0.39165], [1.791678, 4.535555, 7.957024], [4.522769, 3.901992, 0.545213], [0.550232, 0.191014, 2.12756], [2.161267, 2.975023, 2.047077], [1.074822, 1.697497, 4.728283], [3.895396, 1.043876, 3.809245], [1.747798, 4.583582, 4.53943], [4.568373, 3.92996, 3.620391], [5.092962, -0.206557, 6.221115], [3.481928, 2.652435, 6.301598], [-0.0, 0.0, 0.0], [2.8215, 2.8215, -0.0], [9.7e-05, -0.007771, 4.174337], [2.821597, 2.813729, 4.174337], [2.874473, -0.235974, 2.093898], [-0.068215, 2.620267, 2.081035], [2.768722, 0.220431, 6.254776], [0.068409, 3.00719, 6.26764]]}}], "superlattice": {"thicknesses_A": {"La₀.₅Bi₀.₅Sc₀.₅In₀.₅O₃": 23.0, "Sr₀.₅Pb₀.₅Zr₀.₅Sn₀.₅O₃": 27.3}, "atoms_held": [1, 3, 6, 8, 11, 14, 17, 20, 23, 26, 29, 31, 34, 36, 39, 42, 45, 48, 51, 53, 56, 59, 63, 66, 70, 73, 76, 79, 82, 85, 89, 92, 95, 98, 102, 105, 108, 111, 115, 118], "structure_before_relaxing_A": {"symbols": ["O", "O", "O", "O", "O", "O", "O", "O", "O", "O", "O", "O", "O", "O", "O", "O", "O", "O", "O", "O", "O", "O", "O", "O", "O", "O", "O", "O", "O", "O", "O", "O", "O", "In", "In", "In", "Sc", "Sc", "Sc", "Sc", "Sc", "In", "In", "In", "La", "La", "La", "Bi", "Bi", "Bi", "La", "La", "Bi", "Bi", "Bi", "O", "O", "O", "O", "O", "O", "O", "O", "O", "O", "O", "O", "O", "O", "O", "O", "O", "O", "O", "O", "O", "O", "O", "O", "O", "O", "O", "O", "O", "O", "O", "O", "O", "O", "O", "O", "O", "O", "O", "Zr", "Zr", "Zr", "Sn", "Sn", "Sn", "Sn", "Sn", "Sn", "Sn", "Zr", "Zr", "Zr", "Sr", "Sr", "Sr", "Pb", "Pb", "Pb", "Sr", "Sr", "Sr", "Sr", "Pb", "Pb", "Pb"], "cell": [[5.643, 0.0, 0.0], [0.0, 5.643, 0.0], [-0.094305, -0.182389, 50.23963]], "positions": [[1.025927, 1.558619, 49.694418], [1.120426, 1.725465, 7.803462], [1.12062, 1.709922, 16.152136], [3.85171, 1.076359, 8.740324], [3.851904, 1.060816, 17.088998], [1.697179, 4.368709, 49.84798], [1.791678, 4.535555, 7.957024], [1.791872, 4.520012, 16.305698], [4.522963, 3.886449, 8.893887], [4.523157, 3.870906, 17.242561], [0.550232, 0.191014, 2.12756], [0.550426, 0.175471, 10.476234], [0.55062, 0.159928, 18.824908], [2.161267, 2.975023, 2.047077], [2.161461, 2.95948, 10.395751], [2.161655, 2.943937, 18.744425], [1.074822, 1.697497, 4.728283], [1.075016, 1.681954, 13.076957], [1.07521, 1.666411, 21.425631], [3.895396, 1.043876, 3.809245], [3.89559, 1.028333, 12.157919], [3.895784, 1.01279, 20.506593], [1.747798, 4.583582, 4.53943], [1.747992, 4.568039, 12.888104], [1.748186, 4.552496, 21.236778], [4.568373, 3.92996, 3.620391], [4.568567, 3.914417, 11.969065], [4.568761, 3.898874, 20.317739], [5.092962, 5.436443, 6.221115], [5.093156, 5.4209, 14.569789], [3.481928, 2.652435, 6.301598], [3.482122, 2.636892, 14.650272], [3.482316, 2.621349, 22.998946], [-0.0, -0.0, -0.0], [0.000194, -0.015543, 8.348674], [0.000388, -0.031086, 16.697348], [2.821694, 2.805957, 8.348674], [2.821888, 2.790414, 16.697348], [9.7e-05, -0.007771, 4.174337], [0.000291, -0.023314, 12.523011], [0.000485, -0.038857, 20.871685], [2.821597, 2.813729, 4.174337], [2.821791, 2.798186, 12.523011], [2.821985, 2.782643, 20.871685], [2.874473, 5.407026, 2.093898], [2.874667, 5.391483, 10.442572], [2.874861, 5.37594, 18.791246], [5.574785, 2.620267, 2.081035], [5.574979, 2.604724, 10.429709], [5.575173, 2.589181, 18.778383], [2.768722, 0.220431, 6.254776], [2.768916, 0.204888, 14.60345], [0.068409, 3.00719, 6.26764], [0.068603, 2.991647, 14.616314], [0.068797, 2.976104, 22.964988], [1.123312, 1.663102, 25.048197], [1.094131, 1.620134, 33.442282], [1.06495, 1.577166, 41.836367], [3.900503, 1.054438, 25.209239], [3.871322, 1.01147, 33.603324], [3.842141, 0.968502, 41.997409], [3.907265, 1.107923, 0.151864], [1.728973, 4.481592, 24.90551], [1.699792, 4.438624, 33.299595], [1.670611, 4.395656, 41.69368], [4.506164, 3.872928, 25.066553], [4.476983, 3.82996, 33.460638], [4.447802, 3.786992, 41.854723], [4.512926, 3.926413, 0.009178], [0.118451, 5.411911, 27.16635], [0.08927, 5.368943, 35.560435], [0.060089, 5.325975, 43.95452], [2.637747, 2.884518, 27.143075], [2.608566, 2.84155, 35.53716], [2.579385, 2.798582, 43.931245], [1.687689, 1.014077, 29.260226], [1.658508, 0.971109, 37.654311], [1.629327, 0.928141, 46.048396], [4.491992, 1.593603, 29.075374], [4.462811, 1.550635, 37.469459], [4.43363, 1.507667, 45.863544], [1.108303, 3.899459, 29.433461], [1.079122, 3.856491, 37.827546], [1.049941, 3.813523, 46.221631], [3.912606, 4.478985, 29.248609], [3.883425, 4.436017, 37.642694], [3.854244, 4.393049, 46.036779], [5.511025, 0.124119, 22.948399], [5.481844, 0.081151, 31.342484], [5.452663, 0.038183, 39.736569], [5.423482, -0.004785, 48.130654], [2.962548, 2.608544, 31.36576], [2.933367, 2.565576, 39.759845], [2.904186, 2.522608, 48.15393], [-0.006762, -0.053485, 25.057375], [-0.035943, -0.096453, 33.45146], [-0.065124, -0.139421, 41.845545], [2.814738, 2.768015, 25.057375], [2.785557, 2.725047, 33.45146], [2.756376, 2.682079, 41.845545], [2.8215, 2.8215, 0.0], [-0.021352, -0.074969, 29.254417], [-0.050533, -0.117937, 37.648502], [-0.079714, -0.160905, 46.042587], [2.800148, 2.746531, 29.254417], [2.770967, 2.703563, 37.648502], [2.741786, 2.660595, 46.042587], [2.801542, -0.075262, 27.174904], [2.772361, -0.11823, 35.568989], [2.74318, 5.481802, 43.963074], [0.055008, 2.830249, 27.140651], [0.025827, 2.787281, 35.534736], [-0.003354, 2.744313, 43.928821], [2.827934, -0.031708, 22.939846], [2.798753, -0.074676, 31.333931], [2.769572, -0.117644, 39.728016], [2.740391, -0.160612, 48.122101], [5.545287, 2.662813, 31.368184], [5.516106, 2.619845, 39.762269], [5.486925, 2.576877, 48.156354]]}, "structure_after_relaxing_A": {"symbols": ["O", "O", "O", "O", "O", "O", "O", "O", "O", "O", "O", "O", "O", "O", "O", "O", "O", "O", "O", "O", "O", "O", "O", "O", "O", "O", "O", "O", "O", "O", "O", "O", "O", "In", "In", "In", "Sc", "Sc", "Sc", "Sc", "Sc", "In", "In", "In", "La", "La", "La", "Bi", "Bi", "Bi", "La", "La", "Bi", "Bi", "Bi", "O", "O", "O", "O", "O", "O", "O", "O", "O", "O", "O", "O", "O", "O", "O", "O", "O", "O", "O", "O", "O", "O", "O", "O", "O", "O", "O", "O", "O", "O", "O", "O", "O", "O", "O", "O", "O", "O", "O", "Zr", "Zr", "Zr", "Sn", "Sn", "Sn", "Sn", "Sn", "Sn", "Sn", "Zr", "Zr", "Zr", "Sr", "Sr", "Sr", "Pb", "Pb", "Pb", "Sr", "Sr", "Sr", "Sr", "Pb", "Pb", "Pb"], "cell": [[5.643, 0.0, 0.0], [0.0, 5.643, 0.0], [-0.094305, -0.182389, 50.23963]], "positions": [[0.903151, 1.673137, 50.126173], [1.120426, 1.725465, 7.803462], [1.10216, 1.71418, 16.160216], [3.85171, 1.076359, 8.740324], [3.825383, 1.057977, 17.080835], [1.768468, 4.423803, 50.008616], [1.791678, 4.535555, 7.957024], [1.772084, 4.524983, 16.310594], [4.522963, 3.886449, 8.893887], [4.476021, 3.898978, 17.321465], [0.49802, 0.224741, 2.136433], [0.550426, 0.175471, 10.476234], [0.50222, 0.209382, 18.809371], [2.222083, 2.943025, 2.058747], [2.161461, 2.95948, 10.395751], [2.162835, 2.929761, 18.740422], [1.085373, 1.697946, 4.7174], [1.075016, 1.681954, 13.076957], [0.968697, 1.756044, 21.256025], [3.896338, 1.05078, 3.825467], [3.89559, 1.028333, 12.157919], [3.88538, 1.024932, 20.484102], [1.742853, 4.586277, 4.520254], [1.747992, 4.568039, 12.888104], [1.721828, 4.574917, 21.137789], [4.525124, 3.976849, 3.622818], [4.568567, 3.914417, 11.969065], [4.641046, 3.822983, 20.627698], [5.093429, 5.447513, 6.234584], [5.093156, 5.4209, 14.569789], [3.486108, 2.648693, 6.315017], [3.482122, 2.636892, 14.650272], [3.366303, 2.730459, 22.989754], [0.031966, -0.059678, -0.017806], [0.000194, -0.015543, 8.348674], [-0.029586, -0.038268, 16.687432], [2.821694, 2.805957, 8.348674], [2.824322, 2.798126, 16.701623], [-0.02569, -0.034307, 4.19777], [0.000291, -0.023314, 12.523011], [0.022209, 0.007387, 20.867021], [2.851182, 2.823702, 4.199029], [2.821791, 2.798186, 12.523011], [2.765309, 2.778464, 20.865561], [2.884773, 5.40383, 2.137447], [2.874667, 5.391483, 10.442572], [2.84118, 5.389356, 18.786374], [5.638355, 2.499791, 2.007165], [5.574979, 2.604724, 10.429709], [5.599743, 2.542777, 18.86995], [2.764246, 0.217155, 6.251487], [2.768916, 0.204888, 14.60345], [0.076538, 2.99045, 6.258336], [0.068603, 2.991647, 14.616314], [-0.090613, 3.13308, 22.773179], [1.214823, 1.638728, 24.709103], [1.094131, 1.620134, 33.442282], [1.061975, 1.581575, 41.83203], [3.950834, 1.118306, 25.28648], [3.871322, 1.01147, 33.603324], [3.843419, 0.975426, 42.000407], [3.899133, 1.170155, 0.402813], [1.723812, 4.480153, 24.839951], [1.699792, 4.438624, 33.299595], [1.669023, 4.398936, 41.682979], [4.503437, 3.937833, 25.283122], [4.476983, 3.82996, 33.460638], [4.443315, 3.791672, 41.859657], [4.453841, 3.927078, 0.457448], [0.246485, 5.498746, 27.162218], [0.08927, 5.368943, 35.560435], [0.081781, 5.332481, 43.945771], [2.56001, 2.827098, 27.130686], [2.608566, 2.84155, 35.53716], [2.558787, 2.803049, 43.923931], [1.719947, 1.009167, 29.326403], [1.658508, 0.971109, 37.654311], [1.593698, 0.971269, 46.058903], [4.505183, 1.593349, 29.064804], [4.462811, 1.550635, 37.469459], [4.402218, 1.496742, 45.795475], [1.131374, 3.907945, 29.439233], [1.079122, 3.856491, 37.827546], [1.090726, 3.862781, 46.243875], [3.95807, 4.458794, 29.171535], [3.883425, 4.436017, 37.642694], [3.856329, 4.390374, 45.990437], [5.26968, -0.220349, 22.970442], [5.462696, 0.062261, 31.339289], [5.452663, 0.038183, 39.736569], [5.313046, 0.100033, 48.090191], [2.993626, 2.640475, 31.362483], [2.933367, 2.565576, 39.759845], [2.972174, 2.496911, 48.175395], [-0.001168, 0.012038, 25.05378], [-0.035943, -0.096453, 33.45146], [-0.065435, -0.137748, 41.843543], [2.846508, 2.809924, 25.048238], [2.785557, 2.725047, 33.45146], [2.752952, 2.686216, 41.841398], [2.773955, 2.818637, -0.00427], [0.008292, -0.062572, 29.246326], [-0.050533, -0.117937, 37.648502], [-0.091934, -0.158054, 46.030808], [2.804873, 2.740353, 29.243968], [2.770967, 2.703563, 37.648502], [2.741462, 2.674397, 46.024972], [2.833183, -0.077709, 27.164828], [2.772361, -0.11823, 35.568989], [2.732802, 5.496844, 43.959342], [0.046226, 2.858664, 27.148691], [0.025827, 2.787281, 35.534736], [-0.009909, 2.742321, 43.910929], [2.769742, 0.175849, 22.949458], [2.822194, -0.092867, 31.332252], [2.769572, -0.117644, 39.728016], [2.737053, -0.145323, 48.056241], [5.547378, 2.670705, 31.364596], [5.516106, 2.619845, 39.762269], [5.48073, 2.509304, 48.138918]]}}, "run_times": ["r²SCAN relaxation of a strained layer in the DFT code, 4 runs (20 atoms): 49 to 85 s each on 16 vCPUs (AMD EPYC, Intel Xeon).", "r²SCAN bands and permittivity of a strained layer in the DFT code, 2 runs (20 atoms): 90 to 169 s each on 16 vCPUs (AMD EPYC).", "r²SCAN, HSE06, dielectric-dependent hybrid and spin–orbit levels of a strained layer in the DFT code, 2 runs (20 atoms): 139 to 256 s each on 16 vCPUs (AMD EPYC, Intel Xeon).", "r²SCAN relaxation of the superlattice (120 atoms): 318 s on 16 vCPUs (Intel Xeon)."]}